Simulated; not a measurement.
{"formula": "MnCo2Ru", "space_group": "P4/mmm", "property": "optical response and colour of a metal", "method": {"name": "r²SCAN", "program": "dft", "known_error": "In our tests on 21 metals, its reflectance near 633 nm missed the measured one by 4 percentage points in the median, but by 19 to 28 in copper, TiN and AuAl₂, and in an earlier test by 38 in VN."}, "notes": ["The spectrum is that of independent particles, without local fields or spin–orbit coupling. The free electrons' damping isn't calculated, but taken as 0.1 eV. The transitions between bands are smeared by 0.1 eV, and their lifetimes, which would smooth peaks and dips, are left out.", "A reflectance is a flat surface's at normal incidence, and the colour is that of its mirror reflection in daylight. They and ε are means over polarisations. The film is free-standing and has that mean ε, and the sunlight is AM1.5G. The sphere is far smaller than the wavelength, and a value for a range is a mean over photon energy.", "These are the figures of the magnetic order that is given, and can change much with that order. The plasma energy and colour can be far off if the moments are false.", "The lowest plasmon is taken as the first energy at which ε₁ rises through zero with an ε₂ under 2, or under 5 if that zero is sharp. The strongest peak of energy loss can lie far higher. Over 8 eV ε₁ often grazes zero, so the plasmon can be many eV wide, and another zero could have counted. Its energy hasn't been tested against measurement.", "The remaining notes are on the crystal's structure and ground state.", "r²SCAN puts the magnetic metals Cr, Fe and Co too low in energy beside many of their compounds, so one that has been made can seem unstable, most of all where that element is among its competing phases.", "r²SCAN can give a metal moments that are too large, or that the real one lacks, and can choose the wrong order."], "caution": "The crystal's structure or ground state is in some doubt; see the notes after the results.", "values": {"unscreened_plasma_energy_of_free_electrons_eV": 4.03, "least_unscreened_plasma_energy_over_polarisations_eV": 3.94, "polarisation_of_plasmon_and_onset": "none, as they are those of the mean ε", "lowest_plasmon_eV": 22.41, "interband_onset_eV": null, "reflectance_percent": {"450 nm": 69, "550 nm": 70, "633 nm": 67, "650 nm": 66}, "permittivity_at_633_nm": {"ε1": 1.4, "ε2": 51}, "interband_ε2": {"0.5 eV": 42, "0.75 eV": 43, "1 eV": 41, "1.25 eV": 42, "1.5 eV": 46, "2 eV": 50, "3 eV": 19, "5 eV": 7.5}, "colour_CIELAB": {"L*": 86, "a*": -1, "b*": 0, "C*": 1}, "sunlight_absorbed_by_an_opaque_piece_percent": 35, "daylight_through_a_10_nm_film_percent": 9, "width_of_hyperbolic_range_eV": 0.0, "absorption_of_a_small_sphere_in_water_um2_per_um3": {"400 to 700 nm": 7.8, "700 to 1350 nm": 2.6}, "mean_interband_ε2_from_800_to_2500_nm": 43}, "structure": {"cell": {"a": 3.615, "c": 3.77}, "sites": [["Mn", "1a", 0, 0, 0], ["Co", "2e", 0, 0.5, 0.5], ["Ru", "1c", 0.5, 0.5, 0]], "relaxed_in": "r²SCAN", "starting_structure": "a calculated one from the Alexandria database"}, "ground_state": {"method": "r²SCAN", "program": "dft", "energy_above_hull_meV_per_atom": 145, "magnetic_order": "ferrimagnetic"}, "notes_on_the_results": {"notes": ["The free electrons' plasma energy is 4.03 eV (3.9 across c and 4.2 along c). The mean ε₁ first rises through zero at 0.56 eV, but with an ε₂ of 51 that is too damped to count as a plasmon. The lowest zero that is sharp, or has little loss, is the plasmon at 22.41 eV.", "Up to 8 eV, the mean ε₂ of the transitions between bands has a local peak of 51 at 1.9 eV. It is already over 1 at 0.3 eV, the lowest energy that is looked at, so no onset is given. A clear window, in which it stays under 1 just above the plasmon, is looked for only where the plasmon lies under 5 eV.", "At 633 nm, depending on the polarisation, it reflects 68% across c and 65% along c, a contrast of 3 points.", "The absorption of a small sphere of it in water has no strong, clear peak between 0.5 and 5 eV, but rises to 68 μm² per μm³ by 5 eV. The sphere's plasmon needs ε₁ near −3.5 and a small ε₂.", "From 0.53 eV to 0.62 eV, ε₁ is negative for one polarisation and positive for another, and that is the widest of several such stretches. But to count as hyperbolic it has to be larger in size than ε₂ in both, and no such range is 0.05 eV wide. Within that stretch it comes nearest at 0.59 eV, where ε is 7.7 + 58i across c and −5.4 + 37i along c.", "The remaining notes are on the crystal's structure and ground state.", "The ground state leaves out spin–orbit coupling, which is strong on Ru, and can change or remove the moments, and with them the order and any gap."]}, "run_times": {"this_property": ["r²SCAN single point with independent-particle optics (4 atoms, 4,056 k-points, 2,028-point k-mesh for the optics, 72 bands, k·p interpolation between the k-points, spin-polarised): 3.8 min on 4 vCPUs (Intel Xeon)."]}}